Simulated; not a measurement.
{"formula": "TlHCO2", "space_group": "Pnna", "property": "point defect", "of": {"defect": "S on O's site"}, "method": {"name": "HSE06 supercell at one k-point, with the atoms held where r²SCAN left them after a search in PBEsol, and corrected for its size", "program": "VASP 6.6.1, with our DFT code for the band gap and the permittivities, and pydefect 0.10.1 for the correction", "known_error": "This sort of defect wasn't checked systematically, but donors' levels deeper than 0.1 eV were 0.3 eV from measured ones on average, and anion vacancies' 0.5 eV; it binds localised holes less deeply than our study in r²SCAN, by up to 2 eV in the widest gaps."}, "notes": ["An electron that might trap itself beside it wasn't sought.", "The remaining notes are on the crystal's structure and ground state.", "The gap in r²SCAN is typically 20 to 30% too narrow, by our tests.", "With spin–orbit coupling a gap in r²SCAN is usually too narrow, so it needn't be nearer the real one than the gap without."], "caution": "Some of these results are doubtful; see the notes after them.", "values": {"stable_charges": null, "transition_levels": null}, "structure": {"cell": {"a": 6.759, "b": 7.926, "c": 5.814}, "sites": [["Tl", "4c", 0.25, 0, 0.2364], ["H", "4d", 0.6659, 0.25, 0.25], ["C", "4d", 0.8296, 0.25, 0.25], ["O", "8e", 0.0842, 0.6702, 0.592]], "relaxed_in": "r²SCAN", "starting_structure": "a calculated one from the Materials Project"}, "ground_state": {"method": "r²SCAN", "program": "our DFT code", "energy_above_hull_meV_per_atom": 106, "magnetic_order": "none"}, "notes_on_the_results": {"notes": ["Charges from +2 to −2 were calculated, in a supercell of 80 atoms whose images lie 11.6 Å apart. There, at one mean-value k-point, away from Γ, VASP relaxed 18 defect structures with PBEsol, and then, with r²SCAN, the best at each charge that the defect held. A relaxation stops, often at its first step in the second functional, once it is predicted to gain under 4 meV more in the first or 8 meV in the second, and that gain is counted. One that runs out of steps may have up to 50 meV left. The size correction (after Kumagai and Oba) uses a static permittivity of 7 to 23 by axis. Of two sites it is on the one that is lowest at a charge of 0, by 0.03 eV in PBEsol. Its other charges were started only there, and on another site its levels may differ.", "VASP then ran HSE06 on five of the defect's structures and on the perfect cell, with the atoms held. Those are the states that were stable in r²SCAN or might become so, and the hybrid hasn't tested any other charge. The valence-band top is the perfect cell's highest level, moved by r²SCAN's step from its k-point to the true top, and the gap of 4.4 eV is HSE06's by our DFT code. These values leave out spin–orbit coupling, which narrows the ground state's gap by 0.26 eV.", "Its levels in HSE06 aren't settled, since the study in r²SCAN, with self-interaction taken out, traps a hole on it, and the hybrid binds it less than that study does, and by under 0.6 eV if at all, on a structure from that study.", "Counting from the valence-band top, the study from r²SCAN's energies, in the same gap, has (+1/0) at 0.92 eV; (0/−1) at 3.68 eV; (−1/−2) at 4.07 eV. That study's energy at a charge of +1 isn't plain r²SCAN's, whose self-interaction tends to spread a carrier. The trapped hole's energy is taken from its orbital, as calculated in the same structure without that carrier. Not all of that study's levels are settled.", "These further numbers aren't settled. By HSE06's own states, at +1, 0, −1 and −2, (+1/0) lies 0.59 eV above the valence-band top, (0/−1) lies 0.57 eV below the conduction-band bottom and (−1/−2) lies 0.26 eV below the conduction-band bottom.", "The remaining notes are on the crystal's structure and ground state.", "The crystal's relaxation began in space group Pna2_1 with 20 atoms in the primitive cell, and ended within 0.03 Å of the higher symmetry of space group Pnna."]}, "run_times": {"this_property": ["Our DFT code, r²SCAN single point, 2 runs (20 atoms): 9 s (36 k-points) and 17 s (120 k-points) on 4 vCPUs (AMD EPYC).", "Our DFT code, HSE06 single point (20 atoms, 24 k-points): 33 s on 16 vCPUs (AMD EPYC).", "Our DFT code, r²SCAN single point with band energies (20 atoms, 64 k-points, bands at 4 k-points): 13 s on 4 vCPUs (AMD EPYC).", "Our DFT code, r²SCAN DFPT Γ-point phonons, permittivity and Born charges with their ground state (20 atoms, 36 k-points, further k-points of its own for the field's response): 43 s on 16 vCPUs (AMD EPYC).", "pydefect, finite-size charge corrections, 26 runs: 2 to 4 s each on 4 vCPUs (AMD EPYC), summing to 74 s.", "Its runs, timed or not, include those on the perfect crystal, and the semilocal search for the defect's structures."]}}